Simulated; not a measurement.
{"formula": "Li2CdGeS4", "space_group": "Pmn2_1", "property": "relaxed structure and ground state", "method": {"name": "rVV10", "program": "VASP 6.6.1", "in_general": "The crystal is relaxed with density functional theory in VASP, a plane-wave PAW code, using rVV10, a nonlocal van der Waals functional, with spin. DFT starts from a learned potential's guess (PET-MAD or PET-OMat) where that lies near the starting structure, and from the starting structure too where the guess goes far. A few collinear magnetic orders are tried wherever a moment survives, and the relaxation keeps the starting symmetry unless such an order lowers it. All this is at 0 K, for perfectly ordered crystals, without zero-point energy, spin–orbit coupling or a Hubbard U. VASP gives the energies, forces and stresses, and our own optimiser moves the atoms and the cell, with the stress corrected for the finite cutoff."}, "values": {"volume_Å3_per_atom": 21.59, "density_g_per_cm3": 3.15, "formation_energy_eV_per_atom": -0.912, "band_gap_eV": 2.03, "least_direct_gap_eV": 2.03, "magnetic_order": "none"}, "structure": {"cell": {"a": 7.854, "b": 6.825, "c": 6.445}, "sites": [["Li", "4b", 0.2465, 0.1724, 0], ["Cd", "2a", 0, 0.3477, 0.4982], ["Ge", "2a", 0, 0.6754, 1.0004], ["S", "2a", 0, 0.3588, 0.8993], ["S", "2a", 0, 0.697, 0.3505], ["S", "4b", 0.2295, 0.837, 0.8749]], "relaxed_in": "rVV10", "starting_structure": "a measured one from the Crystallography Open Database", "before_relaxation": {"space_group": "Pmn2_1", "cell": {"a": 7.737, "b": 6.85, "c": 6.369}, "sites": [["Li", "4b", 0.2454, 0.1689, 0], ["Cd", "2a", 0, 0.3525, 0.4947], ["Ge", "2a", 0, 0.6739, 0.9981], ["S", "2a", 0, 0.3659, 0.8947], ["S", "2a", 0, 0.6928, 0.3441], ["S", "4b", 0.2293, 0.8313, 0.8768]]}}, "measured": ["Measured at an unlisted temperature: a = 7.737 Å, b = 6.850 Å and c = 6.369 Å (Lekse et al., Inorganic Chemistry, 2009; COD 4302973). The relaxed volume is 2.4% larger. In the measured cell, the relaxed fractional coordinates put every atom within 0.06 Å of its measured place."], "notes_on_the_results": {"notes": ["Relaxed Li₂CdGeS₄: space group Pmn2_1, 16 atoms in the primitive cell, 21.59 Å³ per atom, 3.15 g/cm³", "Neighbours: Li has 4 S at 2.38 to 2.43 Å [LiS₄ tetrahedron, angles 105 to 111°]. Cd has 4 S (1 at 2.57, 1 at 2.59 and 2 at 2.60 Å) [CdS₄ tetrahedron]. Ge has 4 S at 2.26 Å [GeS₄ tetrahedron]. S1 has 1 Ge at 2.26 Å, 2 Li at 2.41 Å and 1 Cd at 2.59 Å. S2 has 1 Ge at 2.26 Å, 2 Li at 2.38 Å and 1 Cd at 2.57 Å. S3 has 1 Ge at 2.26 Å, 2 Li at 2.42 and 2.43 Å and 1 Cd at 2.60 Å. The shortest Li–Cd distance is 3.83 Å, Li–Li 3.87 Å, Li–Ge 3.91 Å and Cd–Ge 3.91 Å.", "Formation energy: −0.912 eV per atom, from bcc Li (space group Im-3m), hcp Cd (space group P6_3/mmc), Ge (space group Fd-3m) and orthorhombic S₈ (space group Fddd).", "Magnetism: no moments survive from a start with parallel spins.", "Band gap (rVV10): 2.03 eV, direct, at Γ."]}, "run_times": {"this_calculation": ["VASP, rVV10 single point, 2 runs (16 atoms): 54 s (72 k-points) and 70 s (3×3×3 k-mesh, spin-polarised, light settings) on 32 vCPUs (AMD EPYC).", "The learned potential PET-OMat, finite-difference Hessian to precondition DFT's relaxation (16 atoms): 11 s on 4 vCPUs (AMD EPYC).", "VASP, rVV10 relaxation (16 atoms, 3×3×3 k-mesh, 4 steps): 96 s on 32 vCPUs (AMD EPYC).", "VASP, rVV10 single point with band energies (16 atoms, 36 k-points, bands at 59 k-points): 1.9 min on 32 vCPUs (AMD EPYC).", "Together these used 3.0 vCPU-hours."]}}